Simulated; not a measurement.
{"formula": "Y6WO12", "space_group": "R-3", "property": "point defect", "of": {"defect": "Nb on W's site"}, "method": {"name": "DD-RSH-CAM supercell at one k-point, with the atoms held where r²SCAN left them after a search in PBEsol, and corrected for its size", "program": "VASP 6.6.1, with our DFT code for the band gap and the permittivities, and pydefect 0.10.1 for the correction", "known_error": "Four deep acceptors' levels were 0.4 to 1.2 eV deeper than measured."}, "notes": ["Charges from +1 to −1 were calculated, in a supercell of 76 atoms whose images lie 9.8 Å apart. There, at one mean-value k-point, away from Γ, VASP relaxed seven defect structures with PBEsol, and then, with r²SCAN, the best at each charge that the defect held. A relaxation stops, often at its first step in the second functional, once it is predicted to gain under 4 meV more in the first or 8 meV in the second, and that gain is counted. One that runs out of steps may have up to 50 meV left. The size correction (after Kumagai and Oba) uses a static permittivity of 17 to 25 by axis.", "Where Nb has a partly filled d or f shell, its levels are less sure, since its structures and spins are r²SCAN's, and a hybrid too can misplace such a shell.", "This Nb has no valence electron left to give once the defect's charge is −1, so at +1 the further holes are on the host's atoms, some of which may have formed a new bond. Only the nearest neighbours are listed, so longer bonds may be left out.", "The remaining notes are on the crystal's structure and ground state.", "In a wide-gap oxide of Ti, V, Nb, Ta, Mo or W, the gap in r²SCAN is typically 0 to 15% below the measured edge of absorption, by our tests."], "caution": "Some of these results are doubtful; see the notes after them.", "structure": {"cell": {"a": 9.762, "c": 9.324}, "sites": [["Y", "18f", 0.0419, 0.2545, 0.6439], ["W", "3a", 0, 0, 0], ["O", "18f", 0.0318, 0.2234, 0.4002], ["O", "18f", 0.0374, 0.1824, 0.8878]], "relaxed_in": "r²SCAN", "starting_structure": "a measured one from the Crystallography Open Database"}, "values": {"host_band_gap_eV": 5.79, "stable_charges": [1, -1], "transition_levels": [{"charges": "+1/-1", "above_valence_band_eV": 1.68, "below_conduction_band_eV": 4.11}]}, "ground_state": {"method": "r²SCAN", "program": "our DFT code", "energy_above_hull_meV_per_atom": 0, "magnetic_order": "none"}, "notes_on_the_results": {"notes": ["VASP then ran DD-RSH-CAM on three of the defect's structures and on the perfect cell, with the atoms held. Those are the states that were stable in r²SCAN or might become so, and the hybrid hasn't tested any other charge. The valence-band top is the perfect cell's highest level, moved by r²SCAN's step from its k-point to the true top, and the gap of 5.8 eV is DD-RSH-CAM's by our DFT code. These values leave out spin–orbit coupling, which narrows the ground state's gap by 0.09 eV. DD-RSH-CAM's share of exact exchange falls from 100% at short range to 24% at long range, which is the inverse of the crystal's electronic permittivity, and is half way between at 0.3 Å. Where a band edge is made of d levels whose shell isn't full, DD-RSH-CAM's gap can be far too wide: by 1 to 3 eV in the monoxides from MnO to NiO (Liu et al., 2020, J. Phys.: Condens. Matter 32, 015502). In our tests it is 0.7 eV too wide in TiO₂, whose shell is empty, and in LiCoO₂, whose cobalt has no moment, it is 6.5 eV where HSE06 gives 4.2.", "As the Fermi level rises through the gap, the defect's charge goes from +1 to −1. (+1/−1) lies 1.68 eV above the valence-band top and 4.11 eV below the conduction-band bottom. It takes more than one electron at once (negative U), and there the charge 0 lies 0.14 eV higher.", "Counting from the valence-band top, the study from r²SCAN's energies, in HSE06's gap of 4.5 eV, has (+1/0) unsettled at 0.18 eV; (0/−1) at 0.98 eV. That puts (0/−1) 3.55 eV below HSE06's conduction-band bottom. That study's energy at a charge of 0 isn't plain r²SCAN's, whose self-interaction tends to spread a carrier. The trapped hole's energy is taken from its orbital, as calculated in the same structure without that carrier.", "At a charge of −1, it has 6 O at 2.02 Å, where W had 6 O at 1.94 Å. At a charge of +1, it has 6 O at 1.88 to 2.19 Å, where W had 6 O at 1.94 Å, and lies 0.4 Å off the site.", "At a charge of +1, DD-RSH-CAM leaves a force of 0.7 eV/Å, net of any in the perfect cell, on an atom, so that state might gain up to some tenths of an eV by relaxing. With self-interaction taken out, the study in r²SCAN traps a hole 0.98 eV from the valence-band top, at a charge of 0. Methods can differ by half an eV or more on such a carrier, even on one structure."]}, "run_times": {"this_property": ["Our DFT code, r²SCAN DFPT permittivity and Born charges with their ground state (19 atoms, 54 k-points, further k-points of its own for the field's response): 11 s on 16 vCPUs (AMD EPYC).", "Our DFT code, RPA@r²SCAN dielectric matrix at one q-point with its ground state (19 atoms, 4 k-points, 1,070 empty bands, 150 eV screening cutoff): 20 s on 16 vCPUs (AMD EPYC).", "Our DFT code, DD-RSH-CAM single point (19 atoms, 3×3×3 k-mesh): 34 s on 16 vCPUs (AMD EPYC).", "Our DFT code, DD-RSH-CAM's screened stand-in single point with band energies (19 atoms, 3×3×3 k-mesh, bands at 4 k-points): 1.9 min on 16 vCPUs (AMD EPYC).", "Our DFT code, r²SCAN single point (19 atoms, 54 k-points): 8 s on 4 vCPUs (Intel Xeon).", "Our DFT code, HSE06 single point with band energies (19 atoms, 3×3×3 k-mesh, bands at 4 k-points): 59 s on 16 vCPUs (AMD EPYC).", "Our DFT code, r²SCAN single point with band energies (19 atoms, 100 k-points, bands at 4 k-points): 12 s on 4 vCPUs (AMD EPYC).", "Our DFT code, r²SCAN DFPT Γ-point phonons, permittivity and Born charges with their ground state (19 atoms, 54 k-points, further k-points of its own for the field's response): 30 s on 16 vCPUs (AMD EPYC).", "pydefect, finite-size charge corrections, 13 runs: 2 to 4 s each on 4 vCPUs (AMD EPYC), summing to 32 s.", "Its runs, timed or not, include those on the perfect crystal, and the semilocal search for the defect's structures."]}}